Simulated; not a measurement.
{"formula": "ZnGaSn", "space_group": "I4mm", "property": "orbital make-up of the electronic states", "method": {"name": "r²SCAN, with Löwdin's projections of the states", "program": "our DFT code", "known_error": "In our tests on 61 crystals, our DFT code and VASP agreed within 0.05 eV on a centre and 1 point on a share nine times in ten, but another choice of orbitals often changes a share by 10 to 60% of itself, and typically moves a centre by 0.1 eV, or by 0.3 for an early metal's d and 0.7 for a metal's p."}, "notes": ["Our DFT code projects the states on free atoms' orbitals, made orthogonal by Löwdin's method, and our own script averages over energy, so counts and shares are approximate.", "A shell's centre is the mean energy of the middle 80% of its filled states, over all its element's atoms, and its marks are the means around their 10% and 90% points. Its count includes its share of the bonds, so a formally empty shell has one too.", "In our tests against measurement (in arXiv:1505.05245 and arXiv:2007.11150), r²SCAN put the d states of Zn and Cd 1.6 to 3.2 eV too high.", "Energies are from the Fermi level, and states are counted down to −17 eV. A shell may have gaps between its marks, so its centre is a mean and needn't be a level. Weight in a distant band can pull a mark far out, and the centre too.", "Densities of states are of both spins, and are converged to about 5%, except beside narrow peaks and in dips. Those at the Fermi level are averaged over about 0.1 eV, so beside a steep edge they take in its tail.", "The rest of the states lies in shells that aren't named, such as most elements' outer s, or in no orbital, as between the atoms. Most metals' empty p shells aren't projected on, so their neighbours' counts and shares take in part of that weight.", "These states are calculated without spin–orbit coupling, which would split Sn 5p.", "The remaining notes are on the crystal's structure and ground state.", "r²SCAN puts grey tin, the reference for Sn, about 0.1 eV per atom too far below white tin, the metal (against the real difference in Mehl et al., arXiv:2010.07168). So a metal's formation energy can be about 0.1 eV too high for each Sn atom, as our fit to measured intermetallics also finds, with a wide scatter. That changes its energy above the hull only where elemental Sn is a competing phase."], "values": {"filled_shells": {"Zn 3d": {"electrons_per_atom": 10.0, "centre_eV": -7.69, "lower_mark_eV": -8.0, "upper_mark_eV": -7.4}, "Ga 4s": {"electrons_per_atom": 1.5, "centre_eV": -5.34, "lower_mark_eV": -9.4, "upper_mark_eV": -1.1}, "Ga 4p": {"electrons_per_atom": 2.1, "centre_eV": -4.03, "lower_mark_eV": -8.9, "upper_mark_eV": -0.7}, "Sn 5s": {"electrons_per_atom": 1.6, "centre_eV": -6.68, "lower_mark_eV": -10.4, "upper_mark_eV": -1.8}, "Sn 5p": {"electrons_per_atom": 2.6, "centre_eV": -3.71, "lower_mark_eV": -8.6, "upper_mark_eV": -0.6}}, "states_at_the_fermi_level_per_eV_per_atom": 0.37, "mean_states_per_eV_per_atom_in_ranges_from_the_fermi_level": {"−1.5 to 0 eV": 0.38, "−0.3 to 0 eV": 0.37, "0 to 0.3 eV": 0.36, "0 to 1.5 eV": 0.4}, "shares_at_the_fermi_level_percent": {"Sn 5p": 35, "Ga 4p": 27, "Ga 4s": 12, "Sn 5s": 8, "Zn 3d": 1, "the rest": 17}, "states_at_the_fermi_level_per_eV_per_atom_of_its_element": {"Zn 3d": 0.009, "Ga 4s": 0.13, "Ga 4p": 0.31, "Sn 5s": 0.086, "Sn 5p": 0.39}}, "structure": {"cell": {"a": 3.122, "c": 12.424}, "sites": [["Zn", "2a", 0, 0, 0], ["Ga", "2a", 0, 0, 0.3657], ["Sn", "2a", 0, 0, 0.6738]], "relaxed_in": "r²SCAN", "starting_structure": "a calculated one from the Alexandria database"}, "ground_state": {"method": "r²SCAN", "program": "our DFT code", "energy_above_hull_meV_per_atom": 217, "magnetic_order": "none"}, "notes_on_the_results": {"notes": ["Within 1.5 eV of the Fermi level the density of states, per eV and atom and averaged over about 0.1 eV, is highest (0.46) at +1.15 eV. Within 1.5 eV of the Fermi level it is lowest (0.34) at −1.30 eV."]}, "run_times": {"this_property": ["Our DFT code, r²SCAN single point with density of states (3 atoms, 12×12×12 k-mesh, 22×22×22 k-mesh for the density of states): 65 s on 4 vCPUs (Intel Xeon)."]}}